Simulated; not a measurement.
{"series": "Guests making the same hops into vacancies of amorphous W₄N, in which only the guest changes", "guest": "Nb", "host": "amorphous W₄N", "what": "One Nb atom on a site of W, hopping into a vacancy of that site's element beside it. A real glass needn't diffuse by vacancies, which can close up, above all when it's warm.", "method": "Plane-wave PAW DFT in our DFT code, in neutral cells at the host's own lattice, with a Gaussian smearing of 0.1 eV and no vibrational terms. r²SCAN relaxed the atoms to about 0.025 eV/Å, and ran climbing-image elastic bands to 0.06, at the one k-point (¼, ¼, ¼) and without the program's default test that a top has only one unstable direction. Its energies are single points with a search for lower electronic states, on a shifted 2×2×2 mesh, with a smooth cutoff centred on 510 eV, and are extrapolated to no smearing. PBEsol and RPBE have the same structures, scaled to the host's volume in that functional, with no relaxation or search of their own, so a very low barrier can come out negative. They start from r²SCAN's state, or for a foreign guest from V to Ni afresh, with a moment on it.", "search": "The learned potential PET-MAD-S 1.6 tried 24 random vacancies, each with up to three of its nearest like atoms. 24 stayed open at both ends of a hop with a barrier, and each took its easiest such hop. r²SCAN ran 12 of them for the host's own atom, and these are among those that it confirmed. So they aren't a fair sample of all its sites, and probably favour that atom over a guest. A guest starts from that atom's band. The potential also relaxed three bowed paths for it, and r²SCAN ran the lowest that went another way, if that was about as low. Other neighbours' hops, and the vacancy's way back round the guest, weren't tried.", "definitions": "The substitution energy is that of exchanging a host atom for the guest, with both elements as reservoirs. It and the binding count from any lower state to which the host relaxed once its atom was put back (host_settled_by_eV). A vacancy's formation energy is against its own element too. The binding is positive where the guest makes the vacancy cheaper to form. The barrier is the path's top over its start. The activation over the host's own atom is the guest's barrier, less that atom's on the same hop and less the binding. An element's reference is its crystal, relaxed in each functional: body-centred cubic Nb; body-centred cubic W. A rate is (kT/h) exp(−barrier/kT), with that prefactor assumed, for a guest that is already at the start. It ignores the hop back, and so is no rate of diffusion. Neighbours lie within 0.45 Å of the sum of the two covalent radii. Charges and volumes are Bader's, and are null where the program warned of unstable basins at or beside the guest, and for Be, whose charges proved erratic. Moments are Hirshfeld's, and in a host that is otherwise no magnet a small one on the cell alone may be an artefact. atoms_near lists those within 3.6 Å of the guest, by their x, y and z from it in Å. band is at the one k-point, and gives each image's distance of the guest from its start in Å, and its energy in eV. Of the other bands, an unfinished one was usually stopped as too high, so its top is no saddle, and one to no well ends under 0.05 eV below its top. band's_warnings are the program's own codes. estimated_change_at_a_relaxed_volume_eV comes from the pressures and the bulk modulus, and isn't included in any value.", "lab_check": "This sort of host hasn't been checked. In metallic glasses, changes between guests in the main method's mean activation over the host's own atom missed those in measured activation energies of diffusion by 105% of their size.", "known_errors": "Sites differ, and one guest's barriers in one host scatter by a median 60% of their mean. A missed path leaves a barrier too high. Twice as many bowed paths from another seed moved 48 barriers by a mean of 0.000 eV (0.0% of their mean size). Going from the one k-point to the mesh moved 1309 barriers of voids and vacancies by a mean of 0.05 eV (5% of their mean size), and a 3×3×3 mesh then moved 16 voids' barriers by a mean of 0.02 eV (1% of their mean size). VASP's r²SCAN, on the same structures, differed from 23 barriers by a mean of 0.005 eV (0.5% of their mean size). The test of a top's order left 13 voids' barriers unchanged, 12 of them in metallic glasses. Three more, in trial cells of nitrides, gave no comparison, as the repeat found a lower start. No larger cell was tried.", "the_host": {"cells": "3 periodic cells with no surface, chosen from four or five for a low energy and no strong Bragg peak, though so small a cell can be partly ordered or demixed. Learned potentials quenched them from the melt (NEP89, under 1 GPa, at about 200 and 600 K/ps; PET-MAD-S 1.6 at about 1000 K/ps), with springs to keep hot anions from pairing. The learned PET-MAD-S 1.6 annealed each briefly and kept whichever of 550 or more local disturbances, swaps of unlike atoms among them, lowered it, and r²SCAN relaxed it to about zero stress. Such a glass can still settle further, and a deposited film can be more porous, less pure or crystalline.", "atoms_in_a_cell": {"N": 20, "W": 80}, "in_r²SCAN_without_spin": {"density_g_cm3": 17.42, "one_cell's_rough_bulk_modulus_GPa": 300, "states_at_the_Fermi_level_per_eV_and_atom": 0.53, "mean_Bader_charges_e": {"N": -1.56, "W": 0.39}}}, "over_the_hops": {"on_W_sites": {"substitution_energy_eV": {"count": 4, "mean": {"r²SCAN": -0.37, "PBEsol": -0.3, "RPBE": -0.32}, "r²SCAN's_range": [-0.75, 0.09], "r²SCAN's_standard_error": 0.2, "methods'_agreement_beyond_0.05_eV": {"on_each_member's_sign": {"agree": 4, "disagree": 0}, "on_each_pair's_order": {"agree": 6, "disagree": 0}}}, "binding_to_the_vacancy_eV": {"count": 2, "mean": {"r²SCAN": 0.16, "PBEsol": 0.16, "RPBE": 0.13}, "r²SCAN's_range": [0.15, 0.17], "r²SCAN's_standard_error": 0.01, "methods'_agreement_beyond_0.05_eV": {"on_each_member's_sign": {"agree": 2, "disagree": 0}, "on_each_pair's_order": {"agree": 0, "disagree": 0, "too_close_to_tell": 1}}}, "barrier_eV": {"count": 3, "mean": {"r²SCAN": 0.55, "PBEsol": 0.44, "RPBE": 0.52}, "r²SCAN's_range": [0.29, 0.73], "r²SCAN's_standard_error": 0.13, "methods'_agreement_beyond_0.05_eV": {"on_each_member's_sign": {"agree": 3, "disagree": 0}, "on_each_pair's_order": {"agree": 2, "disagree": 0, "too_close_to_tell": 1}}}, "activation_over_the_host's_own_atom_eV": {"count": 2, "mean": {"r²SCAN": -0.8, "PBEsol": -0.75, "RPBE": -0.71}, "r²SCAN's_range": [-1.01, -0.59], "r²SCAN's_standard_error": 0.21, "methods'_agreement_beyond_0.05_eV": {"on_each_member's_sign": {"agree": 2, "disagree": 0}, "on_each_pair's_order": {"agree": 1, "disagree": 0}}}}}, "hops": [{"hop": 1, "cell": 1, "between_sites_of": "W", "barrier_eV": {"r²SCAN": 0.63, "PBEsol": 0.56, "RPBE": 0.6}, "end_over_start_eV": {"r²SCAN": -0.4, "PBEsol": -0.5, "RPBE": -0.44}, "substitution_energy_eV": {"r²SCAN": 0.09, "PBEsol": 0.13, "RPBE": 0.11}, "binding_to_the_vacancy_eV": {"r²SCAN": 0.15, "PBEsol": 0.13, "RPBE": 0.11}, "activation_over_the_host's_own_atom_eV": {"r²SCAN": -1.01, "PBEsol": -0.93, "RPBE": -0.91}, "barrier_of_the_host's_own_atom_eV": {"r²SCAN": 1.49, "PBEsol": 1.36, "RPBE": 1.4}, "vacancy's_formation_energy_with_no_guest_eV": {"r²SCAN": 2.78, "PBEsol": 2.84, "RPBE": 2.61}, "log10_of_the_hop's_rate_per_s": {"100 °C": {"r²SCAN": 4.3, "PBEsol": 5.4, "RPBE": 4.8, "spread": 1.1}, "400 °C": {"r²SCAN": 8.4, "PBEsol": 9.0, "RPBE": 8.7, "spread": 0.6}}, "in_r²SCAN": {"with_no_vacancy": {"distance_from_the_site_Å": 0.0, "neighbours": {"W": {"count": 12, "shortest_Å": 2.63, "mean_Å": 2.84}}, "charge_e": 0.83, "volume_Å³": 13.1, "moment_μB": 0.0}, "at_the_start": {"neighbours": {"W": {"count": 11, "shortest_Å": 2.61, "mean_Å": 2.86}}, "charge_e": 0.84, "volume_Å³": 14.3, "moment_μB": 0.0, "atoms_near": "W -1.45 -1.61 1.46; W 2.65 0.12 0.57; W 1.52 1.48 -1.69; W -0.65 -0.18 -2.70; W -2.70 -0.34 -0.72; W -0.90 2.48 -1.09; W 0.60 0.17 2.79; W 1.09 2.49 1.13; W 1.96 -1.57 -1.59; W -0.65 -2.61 -1.27; W 1.75 -2.09 1.83"}, "at_the_top": {"neighbours": {"W": {"count": 14, "shortest_Å": 2.59, "mean_Å": 3.15}}, "charge_e": 0.9, "volume_Å³": 14.9, "moment_μB": 0.0, "atoms_near": "W -1.01 -2.12 1.10; W -0.38 2.15 -1.53; W -2.33 -0.80 -1.11; W 1.23 -0.29 2.48; W 1.63 2.13 0.83; W -0.20 -0.57 -2.93; W 1.98 1.06 -2.00; W 3.01 -0.25 0.22; W -0.22 -3.02 -1.60; W 2.30 -1.95 -1.80; W -3.11 1.76 -0.25"}, "moving_most_across_the_top": "the guest", "at_the_end": {"neighbours": {"W": {"count": 11, "shortest_Å": 2.68, "mean_Å": 2.86}}, "charge_e": 0.81, "volume_Å³": 14.3, "moment_μB": 0.0}, "jump_Å": 2.03, "neighbours_left_behind": 6, "other_atoms_that_moved_over_1_Å": [], "band": [[0.0, 0.0], [0.1, 0.09], [0.7, 0.61], [1.2, 0.4], [1.6, 0.17], [2.0, -0.21], [2.0, -0.36]], "moved_with_spin": false, "rise_in_the_cell's_pressure_from_start_to_top_GPa": -0.45, "estimated_change_at_a_relaxed_volume_eV": {"barrier": -0.02}}}, {"hop": 2, "cell": 1, "between_sites_of": "W", "barrier_eV": {"r²SCAN": 0.29, "PBEsol": 0.16, "RPBE": 0.28}, "end_over_start_eV": {"r²SCAN": -0.79, "PBEsol": -0.8, "RPBE": -0.82}, "substitution_energy_eV": {"r²SCAN": -0.75, "PBEsol": -0.66, "RPBE": -0.69}, "binding_to_the_vacancy_eV": {"r²SCAN": 0.17, "PBEsol": 0.2, "RPBE": 0.15}, "activation_over_the_host's_own_atom_eV": {"r²SCAN": -0.59, "PBEsol": -0.57, "RPBE": -0.5}, "barrier_of_the_host's_own_atom_eV": {"r²SCAN": 0.72, "PBEsol": 0.54, "RPBE": 0.64}, "vacancy's_formation_energy_with_no_guest_eV": {"r²SCAN": 2.78, "PBEsol": 2.98, "RPBE": 2.64}, "log10_of_the_hop's_rate_per_s": {"100 °C": {"r²SCAN": 8.9, "PBEsol": 10.7, "RPBE": 9.1, "spread": 1.8}, "400 °C": {"r²SCAN": 11.0, "PBEsol": 11.9, "RPBE": 11.0, "spread": 0.9}}, "in_r²SCAN": {"with_no_vacancy": {"distance_from_the_site_Å": 0.0, "neighbours": {"N": {"count": 2, "shortest_Å": 2.09, "mean_Å": 2.12}, "W": {"count": 12, "shortest_Å": 2.7, "mean_Å": 2.98}}, "charge_e": 1.17, "volume_Å³": 13.0, "moment_μB": 0.0}, "at_the_start": {"neighbours": {"N": {"count": 2, "shortest_Å": 2.11, "mean_Å": 2.11}, "W": {"count": 11, "shortest_Å": 2.76, "mean_Å": 3.02}}, "charge_e": 1.24, "volume_Å³": 14.1, "moment_μB": 0.0, "atoms_near": "N 0.90 1.16 -1.51; N 0.15 -2.09 -0.30; W -0.76 2.37 -1.18; W -0.74 0.43 2.63; W -1.97 -2.05 0.04; W 0.17 -2.22 1.87; W 0.44 2.59 1.33; W 2.21 -2.05 -0.26; W -2.66 0.17 -1.43; W -0.09 0.14 -3.05; W 2.72 0.36 -1.61; W -0.95 -2.14 -2.33; W -2.58 1.88 1.03"}, "at_the_top": {"neighbours": {"N": {"count": 2, "shortest_Å": 2.14, "mean_Å": 2.3}, "W": {"count": 11, "shortest_Å": 2.67, "mean_Å": 3.17}}, "charge_e": 1.15, "volume_Å³": 15.2, "moment_μB": 0.0, "atoms_near": "N 0.32 0.77 -1.97; N -0.54 -2.30 -0.69; W -0.06 2.52 0.88; W -1.45 0.12 2.28; W -1.27 2.02 -1.60; W -0.46 -2.54 1.41; W 1.56 -2.44 -0.76; W 2.15 0.02 -2.12; W -2.58 -1.92 -0.15; W -3.17 1.45 0.53; W -0.67 -0.20 -3.49"}, "moving_most_across_the_top": "the guest", "at_the_end": {"neighbours": {"N": {"count": 1, "shortest_Å": 2.69, "mean_Å": 2.69}, "W": {"count": 13, "shortest_Å": 2.68, "mean_Å": 3.05}}, "charge_e": 0.95, "volume_Å³": 15.1, "moment_μB": 0.0}, "jump_Å": 2.26, "neighbours_left_behind": 6, "other_atoms_that_moved_over_1_Å": [], "band": [[0.0, 0.0], [0.2, 0.05], [0.8, 0.26], [1.4, -0.27], [1.8, -0.66], [2.0, -0.79], [2.1, -0.93], [2.0, -0.83], [2.3, -0.77], [2.3, -0.71], [2.3, -0.76]], "band's_warnings": ["neb_end_point"], "moved_with_spin": false, "rise_in_the_cell's_pressure_from_start_to_top_GPa": -0.89, "estimated_change_at_a_relaxed_volume_eV": {"barrier": -0.03}}}, {"hop": 3, "cell": 2, "between_sites_of": "W", "no_barrier": "From both sites the guest relaxed to within 1 Å of one place, so it makes no hop between them.", "no_binding": "The guest's places with and without the vacancy are 1.3 Å apart, so the difference between two sites might count as binding.", "substitution_energy_eV": {"r²SCAN": -0.18, "PBEsol": -0.13, "RPBE": -0.14}, "barrier_of_the_host's_own_atom_eV": {"r²SCAN": 0.39, "PBEsol": 0.3, "RPBE": 0.37}, "vacancy's_formation_energy_with_no_guest_eV": {"r²SCAN": 1.91, "PBEsol": 2.06, "RPBE": 1.84}, "in_r²SCAN": {"with_no_vacancy": {"distance_from_the_site_Å": 0.1, "neighbours": {"W": {"count": 12, "shortest_Å": 2.63, "mean_Å": 2.91}}, "charge_e": 0.8, "volume_Å³": 14.0, "moment_μB": 0.0}, "at_the_start": {"neighbours": {"W": {"count": 15, "shortest_Å": 2.67, "mean_Å": 3.22}}, "charge_e": 0.96, "volume_Å³": 16.1, "moment_μB": 0.0, "atoms_near": "W 1.48 -1.00 1.98; W 1.97 1.81 0.35; W -1.05 -2.65 0.54; W -0.34 2.51 -1.50; W -2.34 -1.30 -1.40; W -0.56 0.35 -2.98; W 0.15 -2.58 -2.01; W 2.25 0.96 -2.20; W -0.40 3.18 0.93; W 1.81 -2.90 0.14; N -3.38 0.38 -0.45; W 3.41 -0.57 -0.16; W 1.07 1.72 2.87; W -2.76 2.12 0.55; W -1.74 1.21 2.86; W -3.25 -0.63 1.33"}}}, {"hop": 4, "cell": 3, "between_sites_of": "W", "no_binding": "The guest's places with and without the vacancy are 1.1 Å apart, so the difference between two sites might count as binding.", "barrier_eV": {"r²SCAN": 0.73, "PBEsol": 0.59, "RPBE": 0.69}, "end_over_start_eV": {"r²SCAN": -0.57, "PBEsol": -0.71, "RPBE": -0.49}, "substitution_energy_eV": {"r²SCAN": -0.65, "PBEsol": -0.55, "RPBE": -0.56}, "barrier_of_the_host's_own_atom_eV": {"r²SCAN": 0.61, "PBEsol": 0.49, "RPBE": 0.56}, "vacancy's_formation_energy_with_no_guest_eV": {"r²SCAN": 2.11, "PBEsol": 2.2, "RPBE": 1.99}, "log10_of_the_hop's_rate_per_s": {"100 °C": {"r²SCAN": 3.0, "PBEsol": 4.9, "RPBE": 3.6, "spread": 1.9}, "400 °C": {"r²SCAN": 7.7, "PBEsol": 8.7, "RPBE": 8.0, "spread": 1.0}}, "in_r²SCAN": {"with_no_vacancy": {"distance_from_the_site_Å": 0.2, "neighbours": {"N": {"count": 1, "shortest_Å": 2.26, "mean_Å": 2.26}, "W": {"count": 12, "shortest_Å": 2.63, "mean_Å": 3.07}}, "charge_e": 0.9, "volume_Å³": 15.0, "moment_μB": 0.0}, "at_the_start": {"neighbours": {"N": {"count": 1, "shortest_Å": 2.04, "mean_Å": 2.04}, "W": {"count": 12, "shortest_Å": 2.7, "mean_Å": 3.15}}, "charge_e": 1.06, "volume_Å³": 16.0, "moment_μB": 0.0, "atoms_near": "N 1.55 -1.14 0.69; W -1.28 -0.05 2.38; W 0.68 -0.59 -2.64; W 2.11 1.99 -0.80; W 0.47 -2.67 1.39; W -1.49 -1.78 -2.01; W 2.72 -1.05 -1.02; W 1.22 2.02 2.08; W -2.40 -1.99 0.52; W 2.93 0.26 1.28; W -1.33 2.72 1.59; N -1.69 2.30 -1.90; W -3.36 0.61 1.06"}, "at_the_top": {"neighbours": {"W": {"count": 12, "shortest_Å": 2.64, "mean_Å": 3.19}}, "charge_e": 0.81, "volume_Å³": 17.7, "moment_μB": 0.0, "atoms_near": "W -1.19 0.08 2.35; W 0.77 -0.53 -2.55; N 2.34 -1.21 1.15; W 0.71 -2.48 1.43; W -1.50 -1.69 -2.03; W -2.34 -1.90 0.55; W 2.18 2.09 -0.84; W 2.91 -0.85 -0.96; W 1.28 2.12 2.06; W 3.22 0.59 1.24; N -1.67 2.41 -1.92; W -1.28 2.90 1.60; W -3.33 0.67 1.06"}, "moving_most_across_the_top": "the guest", "at_the_end": {"neighbours": {"N": {"count": 1, "shortest_Å": 2.14, "mean_Å": 2.14}, "W": {"count": 13, "shortest_Å": 2.85, "mean_Å": 3.12}}, "charge_e": 1.08, "volume_Å³": 15.9, "moment_μB": 0.0}, "jump_Å": 1.34, "neighbours_left_behind": 4, "other_atoms_that_moved_over_1_Å": ["N 1.0"], "band": [[0.0, 0.0], [0.1, 0.08], [0.3, 0.29], [0.1, 0.6], [0.2, 0.53], [0.6, 0.26], [1.0, -0.23], [1.3, -0.54], [1.3, -0.64]], "moved_with_spin": false, "rise_in_the_cell's_pressure_from_start_to_top_GPa": -0.28, "estimated_change_at_a_relaxed_volume_eV": {"barrier": -0.01}}}], "run_times": ["r²SCAN relaxations and elastic bands in our DFT code, for a hop into a vacancy, 3 runs (99 atoms): 30 to 52 s each on one H200.", "searches for lower electronic states, and single points in r²SCAN, PBEsol and RPBE, in our DFT code, 7 runs (99 to 100 atoms): 28 to 94 s each on one H200.", "a search for paths on the learned potential PET-MAD-S 1.6, 4 runs (99 atoms): 64 to 567 s each on 4 vCPUs (AMD EPYC).", "r²SCAN relaxations and elastic bands in our DFT code, for a hop into a vacancy, 5 runs (99 atoms): 17 to 34 s each on one H100.", "searches for lower electronic states, and single points in r²SCAN, PBEsol and RPBE, in our DFT code, 8 runs (99 to 100 atoms): 31 to 89 s each on one H100.", "r²SCAN relaxations in our DFT code, of a guest on the host's site, 4 runs (100 atoms): 193 to 525 s each on 8 vCPUs (AMD EPYC, Intel Xeon).", "r²SCAN relaxation of an element's crystal in our DFT code, 2 runs (1 atoms): 9 s each on 8 vCPUs (AMD EPYC).", "PBEsol relaxation of an element's crystal in our DFT code, 2 runs (1 atoms): 7 s each on 8 vCPUs (AMD EPYC).", "RPBE relaxation of an element's crystal in our DFT code, 2 runs (1 atoms): 6 to 8 s each on 8 vCPUs (AMD EPYC)."]}